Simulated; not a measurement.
{"formula": "Pt5AlSb", "space_group": "P4/mmm", "property": "electric field gradients and quadrupole couplings", "method": {"name": "r²SCAN", "program": "dft", "known_error": "These runs use's own PAW data, which differ from the ground state's."}, "notes": ["The gradients are for atoms at rest. Vzz is the tensor's principal value of largest size. A coupling is the size of eQVzz/h, for the isotope's tabulated quadrupole moment Q (Stone, IAEA, INDC(NDS)-0833, 2021). A site's number counts its element's sites in the structure's order.", "Spin–orbit coupling is left out, which can move the gradients at and beside Pt and Sb. In our tests it moved some heavy elements' by next to nothing, and Bi's in Bi₂Se₃ by over half."], "caution": "Some of these results are doubtful; see the notes after them.", "values": {"sites": {"Pt1": {"Vzz_1e21_V_per_m2": -10.4, "asymmetry": 0.0, "Vzz_axis": "along c"}, "Pt2": {"Vzz_1e21_V_per_m2": 14.4, "asymmetry": 0.26, "Vzz_axis": "along c"}, "Al": {"Vzz_1e21_V_per_m2": -0.52, "asymmetry": 0.0, "isotope": "27Al", "quadrupole_coupling_size_MHz": 1.86, "highest_NQR_line_MHz": 0.557}, "Sb": {"Vzz_1e21_V_per_m2": -2.82, "asymmetry": 0.0, "isotope": "121Sb", "quadrupole_coupling_size_MHz": 37.1, "highest_NQR_line_MHz": 11.1}}}, "structure": {"cell": {"a": 3.963, "c": 7.435}, "sites": [["Pt", "1a", 0, 0, 0], ["Pt", "4i", 0, 0.5, 0.2539], ["Al", "1c", 0.5, 0.5, 0], ["Sb", "1b", 0, 0, 0.5]], "relaxed_in": "r²SCAN", "starting_structure": "a calculated one, made by putting other elements into a structure from the Materials Project or the Crystallography Open Database and relaxing it with the learned potential PET-OMat"}, "ground_state": {"method": "r²SCAN", "program": "dft", "energy_above_hull_meV_per_atom": 0, "magnetic_order": "none"}, "notes_on_the_results": {"notes": ["By Löwdin's projections in the DFT code, Pt1's d orbitals hold 9.03 electrons, and dxy + dx²−y² − (dxz + dyz)/2 − dz² is −0.01, with z along the axis of Vzz; Pt2's d orbitals hold 9.06 electrons, and dxy + dx²−y² − (dxz + dyz)/2 − dz² is −0.01, with z along the axis of Vzz. These counts move charge from anions to cations, so they compare only between sites with like neighbours, and to about 0.03 electron. A positive imbalance makes Vzz more positive, but uneven p orbitals, which aren't counted, often outweigh it.", "The gradient at Pt1 and Pt2 is what is left of large parts that cancel.", "At Al and Sb, a coarser mesh of k-points may change the gradient by up to a quarter, or by 0.04 × 10²¹ V/m² where it is small.", "We haven't compared a gradient at Pt1 and Pt2 with measurement, so the known error doesn't cover it."]}, "run_times": {"this_property": ["r²SCAN single point with electric field gradients (7 atoms, 3,388 k-points): 57 s on 4 vCPUs (Intel Xeon).", "r²SCAN single point with electric field gradients on a coarser k-mesh as a check (7 atoms, 1,536 k-points): 21 s on 4 vCPUs (Intel Xeon).", "r²SCAN single point (7 atoms, 810 k-points): 17 s on 4 vCPUs (AMD EPYC).", "Together these used 6.3 vCPU-minutes."]}}